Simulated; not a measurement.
{"formula": "MnMoO4", "space_group": "C2/m", "property": "orbital make-up of the electronic states", "method": {"name": "r²SCAN+U (U = 1.7 eV on Mn and 2.7 eV on Mo), with Löwdin's projections of the states", "program": "our DFT code", "known_error": "In our tests on eleven compounds of Cr to Ni, VASP's U, which acts on other orbitals than our DFT code's, gave the d states 1 to 9 points more of the valence edge, in one made the lowest empty state another band's, and moved the d states' centre up by up to 0.4 eV and the anion's p down by up to 0.6 in the five where those were compared, while another choice of orbitals often changes a share by 10 to 60% of itself."}, "notes": ["Our DFT code projects the states on free atoms' orbitals, made orthogonal by Löwdin's method, and our own script averages over energy, so counts and shares are approximate.", "A shell's centre is the mean energy of the middle 80% of its filled states, over all its element's atoms, and its marks are the means around their 10% and 90% points. Its count includes its share of the bonds, so a formally empty shell has one too.", "What a shell has below the lowest energy that is counted, as in the 2s bands of N, O and F, is left out, so its count can be short.", "Energies are from the valence-band top, and states are counted down to −12 eV. A shell may have gaps between its marks, so its centre is a mean and needn't be a level. Weight in a distant band can pull a mark far out, and the centre too.", "The U lowers the filled states of the shell that it acts on and raises the empty ones, so these figures depend on its size.", "The shares of the highest filled and the lowest empty state are means over any states that are degenerate with them. Those within 0.3 eV can differ, since a flatter band nearby can outweigh that state.", "The rest of the states lies in shells that aren't named, such as most elements' outer s, or in no orbital, as between the atoms. Most metals' empty p shells aren't projected on, so their neighbours' counts and shares take in part of that weight.", "The remaining notes are on the crystal's structure and ground state.", "A real form can lie above another if it is made at high pressure or temperature. DFT can also misrank two forms, as r²SCAN puts rutile above anatase, and hcp Co above bcc.", "In our tests on oxides of divalent Mn or Ni, the gap in r²SCAN with a U was mostly too narrow, by up to 1.8 eV.", "r²SCAN+U can choose the wrong magnetic order, or give one to a crystal that really has none."], "values": {"filled_shells": {"Mn 3d": {"electrons_per_atom": 5.1, "centre_eV": -2.27, "lower_mark_eV": -5.1, "upper_mark_eV": -0.3}, "Mo 4d": {"electrons_per_atom": 3.4, "centre_eV": -5.15, "lower_mark_eV": -6.1, "upper_mark_eV": -3.1}, "O 2p": {"electrons_per_atom": 4.9, "centre_eV": -3.66, "lower_mark_eV": -5.8, "upper_mark_eV": -1.7}}, "shares_within_0.3_eV_of_the_valence_band_top_percent": {"Mn 3d": 52, "O 2p": 39, "Mo 4d": 5, "the rest": 4}, "shares_within_0.3_eV_of_the_conduction_band_bottom_percent": {"Mo 4d": 54, "O 2p": 31, "Mn 3d": 6, "the rest": 9}, "shares_of_the_highest_filled_state_percent": {"Mn 3d": 50, "O 2p": 42, "Mo 4d": 4, "the rest": 3}, "shares_of_the_lowest_empty_state_percent": {"Mo 4d": 55, "O 2p": 29, "Mn 3d": 8, "the rest": 8}}, "structure": {"cell": {"a": 10.531, "b": 9.528, "c": 7.174, "beta": 106.48}, "sites": [["Mn", "4g", 0, 0.1835, 0], ["Mn", "4i", 0.2058, 0, 0.3628], ["Mo", "4h", 0, 0.2501, 0.5], ["Mo", "4i", 0.2696, 0, 0.9057], ["O", "4i", 0.1424, 0, 0.0367], ["O", "4i", 0.1995, 0, 0.652], ["O", "8j", 0.0419, 0.1531, 0.3094], ["O", "8j", 0.1361, 0.348, 0.03], ["O", "8j", 0.1378, 0.3539, 0.6073]], "relaxed_in": "r²SCAN+U (U = 1.7 eV on Mn and 2.7 eV on Mo)", "starting_structure": "a measured one from the Crystallography Open Database"}, "ground_state": {"method": "r²SCAN+U", "program": "our DFT code", "energy_above_hull_meV_per_atom": 17, "magnetic_order": "antiferromagnetic"}, "notes_on_the_results": {"notes": ["The remaining notes are on the crystal's structure and ground state.", "The crystal lies 17 meV per atom above another structure of this formula, one from the Materials Project in space group P2/c."]}, "run_times": {"this_property": ["Our DFT code, r²SCAN+U single point with density of states (48 atoms, 48 k-points, 294-point k-mesh for the density of states, spin-polarised): 3.4 min on 16 vCPUs (AMD EPYC)."]}}